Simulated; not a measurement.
{"formula": "Rb4MgCdPb2", "space_group": "C2/m", "property": "spin–orbit splittings at the band edges", "method": {"name": "r²SCAN with spin–orbit coupling", "program": "dft", "known_error": "In our tests on 11 semiconductors with no atom heavier than tellurium, r²SCAN's split-off energies were typically 5% under the measured ones (in Carrier and Wei, arXiv:cond-mat/0403409), while its gaps are usually too narrow, and its spin splittings have had only one test against measurement (Sakano et al., arXiv:1205.3005)."}, "notes": ["The bands, and so the gap, were made self-consistent with spin–orbit coupling, with no atom moved.", "The crystal has an inversion, which with time reversal keeps every level twofold, so no band's spins are split.", "Coordinates of k are in the reciprocal axes of the conventional cell.", "The remaining notes are on the crystal's structure and ground state.", "Without spin–orbit coupling, the gap in r²SCAN of a compound of Pb, Bi or Po can be far wider than the real one, as it is in PbTe and Bi₂Te₃."], "values": {"r²SCAN_gap_without_the_coupling_eV": 0.26, "r²SCAN_gap_with_the_coupling_eV": 0.21, "valence_top_at": "near k = (0.38, 0, −0.33)", "conduction_bottom_at": "Γ", "valence_spin_splitting_meV": 0, "valence_spin_splitting_coefficient_α_eV_Å": 0, "conduction_spin_splitting_meV": 0, "conduction_spin_splitting_coefficient_α_eV_Å": 0}, "structure": {"cell": {"a": 8.952, "b": 11.587, "c": 6.71, "beta": 89.97}, "sites": [["Rb", "8j", 0.1413, 0.3292, 0.2537], ["Mg", "2a", 0, 0, 0], ["Cd", "2c", 0, 0, 0.5], ["Pb", "4i", 0.2567, 0, 0.2473]], "relaxed_in": "r²SCAN", "starting_structure": "a calculated one from the Open Quantum Materials Database"}, "ground_state": {"method": "r²SCAN", "program": "dft", "energy_above_hull_meV_per_atom": 0, "magnetic_order": "none"}, "notes_on_the_results": {"notes": ["Without the coupling, neither edge is a threefold level that lies clear of the other bands, so no split-off energy is given."]}, "run_times": {"this_property": ["r²SCAN+SOC single point with band energies (8 atoms, 48 k-points, with a search for the band edges over many further k-points): 12 s on 16 vCPUs (Intel Xeon)."]}}